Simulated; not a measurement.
{"formula": "NbWSi", "space_group": "Pnma", "property": "optical response and colour of a metal", "method": {"name": "r²SCAN", "program": "dft", "known_error": "In our tests on 21 metals, its reflectance near 633 nm missed the measured one by 4 percentage points in the median, but by 19 to 28 in copper, TiN and AuAl₂, and in an earlier test by 38 in VN."}, "notes": ["The spectrum is that of independent particles, without local fields or spin–orbit coupling. The free electrons' damping isn't calculated, but taken as 0.1 eV. The transitions between bands are smeared by 0.1 eV, and their lifetimes, which would smooth peaks and dips, are left out.", "A reflectance is a flat surface's at normal incidence, and the colour is that of its mirror reflection in daylight. They and ε are means over polarisations. The film is free-standing and has that mean ε, and the sunlight is AM1.5G. The sphere is far smaller than the wavelength, and a value for a range is a mean over photon energy.", "The lowest plasmon is taken as the first energy at which ε₁ rises through zero with an ε₂ under 2, or under 5 if that zero is sharp. The strongest peak of energy loss can lie far higher. Over 8 eV ε₁ often grazes zero, so the plasmon can be many eV wide, and another zero could have counted. Its energy hasn't been tested against measurement."], "values": {"unscreened_plasma_energy_of_free_electrons_eV": 4.08, "least_unscreened_plasma_energy_over_polarisations_eV": 3.54, "polarisation_of_plasmon_and_onset": "along a", "lowest_plasmon_eV": 21.73, "interband_onset_eV": null, "reflectance_percent": {"450 nm": 52, "550 nm": 53, "633 nm": 54, "650 nm": 54}, "permittivity_at_633_nm": {"ε1": 2.5, "ε2": 23}, "interband_ε2": {"0.5 eV": 98, "0.75 eV": 61, "1 eV": 40, "1.25 eV": 26, "1.5 eV": 24, "2 eV": 22, "3 eV": 18, "5 eV": 11}, "colour_CIELAB": {"L*": 78, "a*": 0, "b*": 1, "C*": 1}, "sunlight_absorbed_by_an_opaque_piece_percent": 40, "daylight_through_a_10_nm_film_percent": 20, "width_of_hyperbolic_range_eV": 0.0, "absorption_of_a_small_sphere_in_water_um2_per_um3": {"400 to 700 nm": 12, "700 to 1350 nm": 5.0}, "mean_interband_ε2_from_800_to_2500_nm": 44}, "structure": {"cell": {"a": 6.757, "b": 3.42, "c": 8.065}, "sites": [["Nb", "4c", 0.0384, 0.25, 0.1637], ["W", "4c", 0.1375, 0.25, 0.5607], ["Si", "4c", 0.2549, 0.25, 0.8573]], "relaxed_in": "r²SCAN", "starting_structure": "a calculated one from the Alexandria database"}, "ground_state": {"method": "r²SCAN", "program": "dft", "energy_above_hull_meV_per_atom": 26, "magnetic_order": "none"}, "notes_on_the_results": {"notes": ["The free electrons' plasma energy is 4.08 eV (4.8 along a, 3.5 along b and 3.8 along c). The plasmon is given for light polarised along a, where the crystal conducts best. That polarisation's ε₁ first rises through zero at 1.83 eV, but with an ε₂ of 19 that is too damped to count as a plasmon. The lowest zero that is sharp, or has little loss, is the plasmon at 21.73 eV.", "For light polarised along a, the ε₂ of the transitions between bands is already over 1 at 0.3 eV, the lowest energy that is looked at, so no onset is given. A clear window, in which it stays under 1 just above the plasmon, is looked for only where the plasmon lies under 5 eV.", "At 633 nm, depending on the polarisation, it reflects 51% along a, 55% along b and 55% along c, a contrast of 4 points.", "The absorption of a small sphere of it in water has no strong, clear peak between 0.5 and 5 eV, but rises to 47 μm² per μm³ by 5 eV. The sphere's plasmon needs ε₁ near −3.5 and a small ε₂.", "From 6.58 eV to 7.44 eV, ε₁ is negative for one polarisation and positive for another, and that is the widest of several such stretches. But to count as hyperbolic it has to be larger in size than ε₂ in both, and no such range is 0.05 eV wide. Within that stretch it comes nearest at 6.97 eV, where ε is −0.83 + 7.8i along a, −0.89 + 6.9i along b and 1.0 + 7.9i along c."]}, "run_times": {"this_property": ["r²SCAN single point with independent-particle optics (12 atoms, 320 k-points, 160-point k-mesh for the optics, 161 bands, k·p interpolation between the k-points): 1.7 min on 4 vCPUs (AMD EPYC)."]}}